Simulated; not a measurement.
{"formula": "FeAu3O6", "space_group": "C2/m", "property": "effective masses", "method": {"name": "r²SCAN+U without spin–orbit coupling or phonons, as the bare bands' conductivity masses, averaged over each edge's carriers at 300 K", "program": "The DFT code and BoltzTraP2 26.3.1", "known_error": "We have no test on magnets, whose masses depend strongly on the functional and the U."}, "notes": ["A carrier's mass is the harmonic mean over directions.", "The distance to the next band is the least at one k-point, among the states within 0.1 eV of the edge.", "Spin–orbit coupling on its heavy atoms can change the masses markedly.", "The moments are held in their order, which a real crystal may have lost at 300 K. Another order, even of nearly the same energy, can halve or double a heavy mass.", "These masses can depend strongly on the U, and with the same U two codes differed by a quarter in one of our tests. Real carriers in such a crystal may hop as small polarons, which are left out.", "The remaining notes are on the crystal's structure and ground state.", "In our tests on oxides, the gap in r²SCAN with a U missed measured ones by 0.5 eV on average, and was about as often too wide as too narrow.", "r²SCAN+U can choose the wrong magnetic order, or give one to a crystal that really has none."], "caution": "Some of these results are doubtful; see the notes after them.", "values": {"electron_mass_mₑ": 1.2, "electron_masses_by_direction_mₑ": {"at 16° from [101]": 0.49, "along b": 4.4, "at 24° from [10−1]": 5.1}, "electron_density_of_states_mass_mₑ": 2.3, "effective_density_of_conduction_states_at_300_K_per_cm3": 8.7e+19, "distance_to_the_next_conduction_band_of_its_spin_eV": 0.3, "hole_mass_mₑ": 2.8, "hole_masses_by_direction_mₑ": {"along b": 2.5, "at 4° from the normal to the bc plane": 2.5, "at 4° from c": 3.7}, "hole_density_of_states_mass_mₑ": 3.2, "effective_density_of_valence_states_at_300_K_per_cm3": 1.4e+20, "distance_to_the_next_valence_band_of_its_spin_eV": 0.1}, "structure": {"cell": {"a": 9.36, "b": 6.309, "c": 4.382, "beta": 90.78}, "sites": [["Fe", "2a", 0, 0, 0], ["Au", "2b", 0, 0.5, 0], ["Au", "4f", 0.25, 0.25, 0.5], ["O", "4i", 0.1721, 0, 0.7172], ["O", "8j", 0.0837, 0.2486, 0.217]], "relaxed_in": "r²SCAN+U (U = 2.5 eV on Fe)", "starting_structure": "a guess, made by putting other elements into another crystal's structure, and relaxing or resizing it with learned potentials"}, "ground_state": {"method": "r²SCAN+U", "program": "dft", "energy_above_hull_meV_per_atom": 0, "magnetic_order": "antiferromagnetic"}, "notes_on_the_results": {"notes": ["The gap of these bands, 1.06 eV, is well under HSE06's, 2.33, but HSE06 can overstate the gaps of such compounds, so either may be the nearer.", "The magnetic cell is twice as large as the crystal's primitive cell. That folds the bands, so the next band can be the same one, brought from another wavevector."]}, "run_times": {"this_property": ["r²SCAN+U single point with band energies, 5 runs (20 atoms, 144 k-points, spin-polarised): from 28 s (bands at 72 k-points) to 68 s (bands at 320 k-points) on 16 vCPUs (AMD EPYC), summing to 4.7 min.", "BoltzTraP2, band interpolation and Boltzmann transport (20 atoms, 12 bands, 590 irreducible k-points): 7 s on 4 vCPUs (Intel Xeon).", "Together these used 76 vCPU-minutes."]}}